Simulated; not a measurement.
{"formula": "Rb3AgNi2F9", "space_group": "C2/m", "property": "magnetic ground state among collinear orders", "method": {"name": "r²SCAN+U (U = 2.4 eV on Ni)", "program": "dft", "known_error": "On oxides and halides with a U in our tests, it told rightly whether a magnet has a net moment or is an antiferromagnet in 158 of 184, missed measured ordered moments by 0.3 μB on average, and gave an order to 10 of 11 that really have none. Its competing phases and elements may have used any of our builds. Put on one zero, their energies agreed within 0.13 meV per atom in nine of ten, but about one magnetic run in fifty ended in another state."}, "notes": ["The moments are spins alone, and a site's is that within a sphere whose radius is about 0.4 of its atom's shortest bond.", "A label such as F1 counts that element's sites, in the structure's order."], "caution": "Some of these results are doubtful; see the notes after them.", "values": {"magnetic_order": "antiferromagnetic", "kind_of_order_is_decided_in_this_method": true, "net_moment_μB_per_formula_unit": 0.0, "site_moments_μB": {"Ag": [0.51, -0.51], "Ni": [1.69, -1.69], "F1": [0.03, -0.03], "F4": [0.06, -0.06]}, "list_of_orders": [{"order": "spins opposed in all of the Ni–Ni pairs at 4.08 Å and none at 6.03 Å", "energy_meV_per_magnetic_atom": -7.4}, {"order": "parallel spins on Ni with Ag opposed", "energy_meV_per_magnetic_atom": 0}, {"order": "spins opposed in 5/6 of the Ni–Ni pairs at 4.08 Å and 1/3 at 6.03 Å", "energy_meV_per_magnetic_atom": 15.6}, {"order": "the ground state's order (spins opposed in 2/3 of the Ni–Ni pairs at 4.08 Å and 2/3 at 6.03 Å)", "energy_meV_per_magnetic_atom": 31}]}, "structure": {"cell": {"a": 10.329, "b": 5.814, "c": 7.26, "beta": 92.51}, "sites": [["Rb", "2a", 0, 0, 0], ["Rb", "4i", 0.3293, 0, 0.6663], ["Ag", "2c", 0, 0, 0.5], ["Ni", "4i", 0.3367, 0, 0.1552], ["F", "2b", 0, 0.5, 0], ["F", "4e", 0.25, 0.25, 0], ["F", "4i", 0.1894, 0, 0.3143], ["F", "8j", 0.0793, 0.259, 0.6806]], "relaxed_in": "r²SCAN+U (U = 2.4 eV on Ni)", "starting_structure": "a calculated one from the Alexandria database"}, "ground_state": {"method": "r²SCAN+U", "program": "dft", "energy_above_hull_meV_per_atom": 8}, "notes_on_the_results": {"notes": ["By their coarse meshes of k-points, the list's energies can be several meV off.", "The crystal's relaxation began in space group P-3m1 with 15 atoms in the primitive cell, and didn't keep that symmetry.", "Spins are opposed in all of the Ni–Ni pairs at 4.05 Å and in none at 4.14 Å. The spins form alternating (010) layers, 2.9 Å apart. The pairs that F bridges at over 140° are Ni–F–Ni at 4.05 Å (180°) and 4.14 Å (180°), 2/3 opposed; and Ag–F–Ni at 4.15 Å (177°) and 4.37 Å (177°), 2/3 opposed.", "This is the lowest state found from 11 collinear starts. The list's distances and energies, per Ag or Ni atom, are from rougher runs with fewer k-points, on the structure to which parallel spins first relaxed. With the two compared states relaxed and with the full k-points, this state lies 10.9 meV per Ag or Ni atom below the state whose large Ni spins are parallel. The order that is lowest in the list ends 15.9 meV per Ag or Ni atom above this one. It seems to lack the change of structure that this one has. So that difference may be no coupling of the spins, and the pattern of the opposed spins is in doubt. The list leaves out further states, from +36 up.", "This order ends lower than in the list, after a relaxation that strains the crystal by up to 3.1% and shifts atoms by up to 0.13 Å.", "Parallel spins gain 14.1 meV per Ag or Ni atom by a distortion that changes the crystal's symmetry, to which an opposed order led, and the comparison allows for that.", "The crystal has moments on Ag, which has no U, and in our tests on such compounds the gap in r²SCAN+U was typically a third of HSE06's."]}}